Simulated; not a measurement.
{"formula": "I", "space_group": "Cmce", "property": "the electronic and static permittivities, Born charges and optical vibrations at Γ", "method": {"name": "the dielectric response, starting from the crystal as relaxed in HSE06+D3", "program": "our DFT code", "run_in": "HSE06+D3", "as_run": ["Our DFT code calculated the response to a field and the vibrations at Γ by perturbation theory in HSE06+D3, for the relaxed crystal. The force constants come from a coarser k-mesh than usual, and are corrected by the change that r²SCAN shows between the two."], "by_quantity": ["birefringence: HSE06+D3, of the electrons alone, at long wavelengths; in size", "refractive index: HSE06+D3, of the electrons alone, at long wavelengths"], "in_general": "Perturbation theory gives the electronic permittivity and, except in most magnets, the Born charges. Where it can't take the ground state's functional, another stands in. Harmonic vibrations give the ions' part. Against measurements, r²SCAN's electronic permittivity was typically 5% off (HSE06's 2%), at worst 31% high or 66% low, and the top frequency 3%. Across 120 crystals, r²SCAN's static permittivity was typically 4% off below 20, and 21% above. Our DFT code gives the electrons' response and force constants. A repeat uses VASP. Our own scripts take slopes where runs give only forces or Berry phases, impose symmetry and sum rules, find the modes, and apply Gonze and Lee's formulas."}, "notes": ["Our DFT code calculated the response to a field and the vibrations at Γ by perturbation theory in HSE06+D3, for the relaxed crystal. The force constants come from a coarser k-mesh than usual, and are corrected by the change that r²SCAN shows between the two."], "caution": "Some of these results are doubtful; see the notes after them.", "values": {"electronic_permittivity": 8.46, "static_permittivity": null, "refractive_index": 2.909, "birefringence": 1.984, "lowest_optical_vibration_at_Γ_in_cm⁻¹": -22, "highest_vibration_at_Γ_without_the_longitudinal_shift_in_cm⁻¹": 193, "highest_vibration_at_Γ_with_the_longitudinal_shift_in_cm⁻¹": 193}, "structure": {"cell": {"a": 7.13, "b": 4.528, "c": 9.64}, "sites": [["I", "8f", 0, 0.1592, 0.1197]], "relaxed_in": "HSE06+D3", "starting_structure": "a measured one from the Crystallography Open Database"}, "notes_on_the_results": {"notes": ["Electronic permittivity ε∞, with the ions held: 3.34 along a, 7.51 along b and 14.54 along c, with a mean of 8.46. Well below the gap and above the vibrations, the mean gives a refractive index of 2.909, and the birefringence is 1.984.", "Born charges in e, as means over directions: I 0.00 (principal values −1.86, 0.00 and +1.86).", "The static permittivity is too unsure to count as a result. A vibration at Γ is imaginary, at 22i cm⁻¹, so in HSE06+D3 the crystal would distort, unless zero-point motion or heat holds it. The ions' response holds only at a minimum. Moving the atoms along the vibration at 22i cm⁻¹ would lower the space group to Cmc2_1. From the electrons and the real vibrations alone, the static permittivity would be 3.34 along a, 11.0 along b and 14.5 along c, with a mean of 9.61.", "Optical vibrations at Γ, without the longitudinal shift, in cm⁻¹: 22i*, 34, 42, 64, 70*, 85, 95, 184, 193. Those marked * are infrared-active. With the field that a long polar wave brings, the polar vibrations reach 85 cm⁻¹ at most, so the highest frequency is still the 193 of one that isn't polar."], "on_the_method": {"caveats": ["The static permittivity is too unsure to count as a result. A vibration at Γ is imaginary, at 22i cm⁻¹, so in HSE06+D3 the crystal would distort, unless zero-point motion or heat holds it."]}}, "run_times": {"this_calculation": ["Our DFT code, HSE06+D3 DFPT Γ-point phonons with their ground state (4 atoms, 147 k-points): 3.0 min on 32 vCPUs (AMD EPYC).", "Our DFT code, r²SCAN DFPT Γ-point phonons with their ground state, 2 runs (4 atoms): 34 s (147 k-points) and 58 s (180 k-points) on 16 vCPUs (AMD EPYC).", "Our DFT code, HSE06 single point (4 atoms, 75 k-points): 29 s on 16 vCPUs (AMD EPYC).", "Our DFT code, HSE06 DFPT permittivity and Born charges with their ground state (4 atoms, 75 k-points, 864-point k-mesh for the field's response in a reduced basis, 18-point k-mesh for the exact exchange in that response): 8.7 min on 16 vCPUs (AMD EPYC).", "Together these used 4.5 vCPU-hours."]}}